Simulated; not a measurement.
{"formula": "Ba2Mn2S5", "space_group": "P4/mmm", "property": "magnetic moments under pressure", "method": {"name": "r²SCAN, from cells of slightly less and more volume with the shape and atoms relaxed, at 0 K", "program": "dft", "known_error": "In our tests of r²SCAN on three strongly magnetic metals, the net moment's fall with pressure was within 12% of the measured one in two of them, but three times too small in YFe₂, and in 29 crystals whose d ln m/d ln V was 1 or more, another meta-GGA found no magnetic order in half, and typically differed by a factor of two in the rest."}, "notes": ["The remaining notes are on the crystal's structure and ground state.", "Without a U, r²SCAN can turn an insulating sulfide or selenide with moments into a metal, as r²SCAN did GaV₄S₈ in our tests, though most such metals had no gap in HSE06 either.", "r²SCAN can give a metal moments that are too large, or that the real one lacks, and can choose the wrong order."], "caution": "The crystal's structure or ground state is in some doubt; see the notes after the results.", "structure": {"cell": {"a": 4.759, "c": 9.57}, "sites": [["Ba", "1a", 0, 0, 0], ["Ba", "1b", 0, 0, 0.5], ["Mn", "2h", 0.5, 0.5, 0.2416], ["S", "1c", 0.5, 0.5, 0], ["S", "4i", 0, 0.5, 0.2769]], "relaxed_in": "r²SCAN", "starting_structure": "a calculated one from the Alexandria database"}, "values": {"log_moment_slope_with_log_volume": 0.24, "hydrostatic_bulk_modulus_GPa": 51.0}, "ground_state": {"method": "r²SCAN", "program": "dft", "energy_above_hull_meV_per_atom": 93, "magnetic_order": "antiferromagnetic", "kind_of_order_is_decided_in_this_method": false}, "notes_on_the_results": {"notes": ["With 2% less and more volume (steps of 0.02 in ln V), and the shape and atoms relaxed, in the same magnetic order, the pressure changes by +1.05 and −0.98 GPa, which is a bulk modulus of 51.0 GPa. Each 1% of volume changes a by 0.22% and c by 0.57%.", "The integral of the spin density's size, which is 1.00 μB per atom, changes by −0.47% when squeezed and by +0.49% when stretched, so d ln m/d ln V is 0.24.", "The remaining notes are on the crystal's structure and ground state.", "The magnetic order is undecided, since the lowest states are too close to rank with confidence."]}, "run_times": {"this_property": ["r²SCAN relaxation in a fixed cell, 7 runs (18 atoms, 256 k-points, spin-polarised): from 15 s (1 step) to 45 s (3 steps) on 16 vCPUs (Intel Xeon), summing to 3.3 min."]}}